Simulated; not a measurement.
{"material": "amorphous Fe₈₀B₁₅Zr₅", "nominal_atomic_percent": {"B": 15.0, "Fe": 80.0, "Zr": 5.0}, "how_its_cells_were_made": "The learned potential PET-OMat-S 1.0 cooled 4 melts of about 100 atoms (starting temperature 2600 to 2700 K) at 71 to 73 K/ps, with its pressure corrected to DFT's, to 45% of their starting temperature, and then to 300 K in a few ps. VASP, in r²SCAN at one k-point, with collinear spin from a ferromagnetic start, then relaxed each glass's atoms and volume at 0 K. So fast a quench leaves more disorder than a real glass has, and the composition may really crystallise or unmix.", "cell": "Number 2 of 4. One cell's values scatter about the glass's.", "atoms_in_the_cell": {"B": 14, "Fe": 78, "Zr": 5}, "structure": {"method": "A learned potential's quench, relaxed in r²SCAN by VASP.", "cubic_cell_side_angstrom": 10.372, "positions_angstrom": {"B": [[3.07, 0.46, 5.24], [10.22, 8.08, 1.99], [8.02, 4.51, 6.05], [3.02, 7.16, 3.77], [0.3, 3.04, 9.7], [2.99, 7.97, 8.01], [2.73, 6.15, 0.7], [0.72, 2.24, 0.82], [0.18, 8.79, 9.07], [6.15, 1.83, 5.73], [5.17, 7.67, 5.95], [6.38, 9.42, 8.84], [8.77, 0.99, 7.83], [5.92, 0.38, 2.13]], "Fe": [[4.87, 8.46, 3.99], [6.29, 6.07, 1.15], [4.96, 4.58, 3.02], [2.46, 9.36, 9.55], [6.97, 0.2, 6.97], [0.38, 0.16, 7.93], [7.36, 4.34, 2.33], [1.15, 8.41, 7.42], [0.96, 3.44, 2.72], [4.3, 6.55, 7.37], [4.49, 1.54, 7.23], [6.8, 1.44, 9.05], [9.52, 7.08, 8.1], [6.47, 8.43, 2.17], [10.33, 2.46, 7.66], [7.36, 7.74, 10.12], [9.42, 3.62, 1.06], [2.13, 0.75, 1.64], [8.35, 5.54, 10.36], [4.11, 4.22, 6.91], [3.3, 2.9, 2.38], [1.88, 4.06, 0.44], [5.95, 2.38, 3.03], [0.46, 5.91, 1.35], [1.75, 1.45, 3.98], [8.47, 2.71, 3.75], [2.82, 10.12, 7.23], [1.74, 6.12, 7.37], [4.21, 2.54, 4.99], [1.95, 1.89, 6.38], [6.23, 5.71, 6.35], [4.46, 3.13, 9.17], [9.46, 1.22, 10.01], [1.54, 7.15, 9.59], [4.45, 6.02, 4.78], [8.44, 6.89, 2.04], [4.36, 6.94, 2.21], [4.65, 0.24, 9.32], [8.67, 9.56, 1.55], [5.78, 5.44, 8.97], [2.72, 9.32, 3.53], [6.65, 10.07, 0.37], [10.02, 4.76, 6.74], [6.45, 3.83, 4.86], [8.14, 2.47, 6.39], [7.95, 5.21, 8.01], [1.92, 3.81, 7.99], [9.73, 0.87, 5.62], [9.92, 1.45, 2.36], [4.84, 8.99, 7.52], [3.17, 5.38, 9.15], [0.11, 5.06, 9.24], [8.58, 3.19, 9.04], [4.2, 9.64, 1.45], [6.6, 3.64, 0.03], [8.52, 9.55, 8.98], [1.03, 7.38, 3.59], [4.96, 10.23, 5.54], [9.06, 8.22, 4.03], [6.31, 3.33, 7.51], [0.36, 9.77, 3.08], [6.71, 6.4, 3.74], [3.0, 7.93, 5.74], [4.26, 0.74, 3.36], [2.52, 5.42, 2.59], [9.06, 9.04, 6.51], [6.91, 7.73, 7.69], [2.07, 8.1, 1.46], [9.7, 7.62, 0.09], [1.09, 9.64, 5.37], [8.38, 6.57, 5.87], [0.16, 2.99, 5.08], [4.35, 4.73, 0.74], [7.63, 1.75, 1.32], [0.45, 9.77, 0.5], [6.93, 8.43, 5.35], [4.97, 1.74, 0.83], [0.27, 7.08, 5.73]], "Zr": [[2.23, 1.57, 9.34], [9.52, 5.21, 3.87], [4.61, 7.72, 9.98], [2.17, 4.76, 5.07], [7.5, 0.28, 4.02]]}}, "density": {"method": "The volume that VASP's r²SCAN gave after the learned potential's quench.", "known_error": "Against 31 measured amorphous metals it was 3% high on average, and its root-mean-square error in a change was 9%.", "g_per_cm3": 7.39}}